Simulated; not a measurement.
{"formula": "AgAl5", "space_group": "Pmmm", "property": "electric field gradients and quadrupole couplings", "method": {"name": "r²SCAN", "program": "dft", "known_error": "In our tests on 74 crystals, 83 quadrupole couplings of various elements lay typically 10% from the measured ones, and within 25% four times in five, though small ones can be far off."}, "caution": "Some of these results are doubtful; see the notes after them.", "values": {"sites": null}, "structure": {"cell": {"a": 2.852, "b": 4.025, "c": 8.48}, "sites": [["Ag", "1a", 0, 0, 0], ["Al", "1h", 0.5, 0.5, 0.5], ["Al", "2q", 0, 0, 0.3355], ["Al", "2t", 0.5, 0.5, 0.1701]], "relaxed_in": "r²SCAN", "starting_structure": "a calculated one from the Alexandria database"}, "ground_state": {"method": "r²SCAN", "program": "dft", "energy_above_hull_meV_per_atom": 40, "magnetic_order": "none"}, "notes_on_the_results": {"notes": ["The gradients are for atoms at rest. Vzz is the tensor's principal value of largest size, in 10²¹ V/m², and η its asymmetry. C_Q is the size of eQVzz/h, for ²⁷Al, which has spin 5/2 and Q = +146.6 mb (Stone, IAEA, INDC(NDS)-0833, 2021). A site's number counts its element's sites in the structure's order. None is given as a value, since a gradient at Al didn't settle.", "The gradient at Al1 didn't settle, since its Vzz of about −0.24 changes by 0.10 on a coarser mesh of k-points.", "The gradient at Al2 didn't settle, since its Vzz of about −0.14 changes by 0.09 on a coarser mesh of k-points.", "At Al3, Vzz = −0.23 along c (towards a neighbouring Al) and η = 0.24, so ²⁷Al has C_Q = 0.803 MHz and its highest NQR line at 0.238 MHz. A coarser mesh of k-points changes it by 22%.", "By Löwdin's projections, Al3's p orbital along the axis of Vzz holds 0.75 electrons, and the two across it 0.75 each on average. These counts move charge from anions to cations, so they compare only between sites with like neighbours, and to about 0.03 electron. In our tests an imbalance of under 0.2 electron followed the gradient poorly.", "Vzz at other sites: Ag +0.89.", "At another element's site that isn't called unsure, a coarser mesh of k-points may change the gradient by up to a quarter, or by 0.04 × 10²¹ V/m² where it is small.", "The remaining notes are on the crystal's structure and ground state.", "Another structure of this formula, one from Alexandria in space group P-3m1, lies 24 meV per atom below the crystal."]}, "run_times": {"this_property": ["r²SCAN single point with electric field gradients (6 atoms, 3,920 k-points): 5 s on 16 vCPUs (AMD EPYC).", "r²SCAN single point with electric field gradients (6 atoms, 1,920 k-points): 19 s on 4 vCPUs (Intel Xeon).", "r²SCAN single point (6 atoms, 900 k-points): 16 s on 4 vCPUs (Intel Xeon).", "Together these used 3.7 vCPU-minutes."]}}